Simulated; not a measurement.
{"formula": "HfZrBiP", "space_group": "P6_3mc", "property": "relaxed structure and formation energy", "method": {"name": "r²SCAN", "program": "dft", "known_error": "On compounds other than oxides and halides in our tests, it missed measured formation enthalpies by 0.06 eV per atom and volumes by 1.6% on average. Its competing phases and elements may have used any of our builds. Put on one zero, their energies agreed within 0.13 meV per atom in nine of ten, but about one magnetic run in fifty ended in another state."}, "notes": ["A learned potential took the relaxation's first steps, and DFT finished it. No distortion of lower symmetry was looked for, except any that an order of spins or orbitals brings, so the crystal may be unstable against one.", "The values with spin–orbit coupling rest on a further run, with no atom moved. All the others leave it out.", "The hull is built from a list of measured and predicted phases of these elements, in the same method. Most of those were relaxed by a learned potential and then loosely by DFT, which in a few left the potential's cell as it was.", "In our tests the cohesive energies of 22 transition metals missed by 0.4 eV per atom on average, and a compound carries its elements' errors in proportion.", "Without spin–orbit coupling, which lowers free atoms of Tl, Pb, Bi and Po, the cohesive energy is too high.", "The states at the Fermi level are averaged over about 0.1 eV.", "Our list of phases has no other structure of this formula, so none was compared."], "structure": {"cell": {"a": 3.852, "c": 13.464}, "sites": [["Hf", "2b", "1/3", "2/3", 0], ["Zr", "2b", "1/3", "2/3", 0.303], ["Bi", "2b", "1/3", "2/3", 0.6503], ["P", "2a", 0, 0, 0.4039]], "relaxed_in": "r²SCAN", "before_relaxation": {"source": "a calculated one from the Open Quantum Materials Database", "space_group": "P6_3mc", "cell": {"a": 3.854, "c": 13.565}, "sites": [["Hf", "2b", "1/3", "2/3", 0], ["Zr", "2b", "1/3", "2/3", 0.3047], ["Bi", "2b", "1/3", "2/3", 0.6516], ["P", "2a", 0, 0, 0.4049]]}}, "values": {"formation_energy_eV_per_atom": -1.021, "energy_above_hull_meV_per_atom": 0, "cohesive_energy_eV_per_atom": 5.45, "band_gap_eV": 0.0, "states_at_fermi_level_per_eV_per_atom": 0.24, "unenhanced_sommerfeld_coefficient_mJ_per_K2_per_mol_of_atoms": 0.58, "density_g_per_cm3": 9.78, "volume_Å3_per_atom": 21.63, "magnetic_order": "none", "formation_energy_with_spin_orbit_eV_per_atom": -1.011, "band_gap_with_spin_orbit_eV": 0.0, "states_at_fermi_level_with_spin_orbit_per_eV_per_atom": 0.22, "dimensions_of_bonding": 3, "is_polar": true, "nearest_neighbours_Å": {"Hf–P": 2.57, "Zr–P": 2.61, "Hf–Bi": 3.01}, "neighbours": {"Hf": "3 P at 2.57 Å, 3 Bi at 3.01 Å and 3 Zr at 3.46 Å", "Zr": "3 P at 2.61 Å, 3 Bi at 3.03 Å and 3 Hf at 3.46 Å", "Bi": "3 Hf at 3.01 Å and 3 Zr at 3.03 Å", "P": "3 Hf at 2.57 Å and 3 Zr at 2.61 Å [PHf₃Zr₃ octahedron, angles 84 to 97°]"}, "shortest_distances_of_other_pairs_Å": {"Hf–Hf": 3.85, "Zr–Zr": 3.85, "Bi–Bi": 3.85}, "lowest_mixture_of_other_formulas": [{"formula": "Hf2BiP", "space_group": "P6_3/mmc", "share_of_atoms": 0.5, "formation_energy_eV_per_atom": -0.914, "structure_is_by_analogy": true}, {"formula": "Zr2BiP", "space_group": "P6_3/mmc", "share_of_atoms": 0.5, "formation_energy_eV_per_atom": -1.121, "structure_is_by_analogy": true}], "energy_above_that_mixture_meV_per_atom": -3}, "notes_on_the_results": {"notes": ["Through its 3 P, Hf shares edges with 3 Zr, and corners with 6 Hf (Hf–P–Hf 97°) and 3 Zr. Through its 3 P, Zr shares edges with 3 Hf, and corners with 3 Hf and 6 Zr (Zr–P–Zr 95°). That count leaves out Bi.", "The formation energy is relative to hcp Hf, ω-Zr (lower in r²SCAN than its usual form), rhombohedral Bi and black P (measured enthalpies usually start from red P or else from white P, which lies higher).", "The relaxed crystal is itself among the listed phases, one from OQMD.", "No lower state came from starting with parallel spins.", "Its electrons could fill whole bands, but these overlap the next by at least 0.79 eV."]}, "run_times": {"relaxation_and_ground_state": ["The learned potential PET-MAD, first guess at the structure, which DFT may not use (8 atoms): 14 s on 4 vCPUs (AMD EPYC).", "r²SCAN single point, 5 runs (8 atoms): from 9 s (243 k-points, light settings) to 19 s (676 k-points) on 4 vCPUs (AMD EPYC), summing to 65 s.", "r²SCAN relaxation (8 atoms, 300 k-points, 5 steps): 18 s on 4 vCPUs (AMD EPYC).", "r²SCAN single point with band energies, 3 runs (8 atoms, 300 k-points): from 8 s (bands at 13 k-points) to 18 s (bands at 123 k-points) on 4 vCPUs (AMD EPYC), summing to 37 s.", "r²SCAN single point with band energies (8 atoms, 300 k-points, bands at 360 k-points): 15 s on 16 vCPUs (AMD EPYC).", "r²SCAN single point with density of states (8 atoms, 192 k-points, 1,536-point k-mesh for the density of states): 14 s on 4 vCPUs (AMD EPYC).", "r²SCAN+SOC single point with density of states (8 atoms, 192 k-points, 1,536-point k-mesh for the density of states): 62 s on 16 vCPUs (AMD EPYC).", "Together these used 30 vCPU-minutes."]}}